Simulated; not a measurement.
{"formula": "C9H13CuIN9S3", "space_group": "P-1", "property": "spin–orbit splittings at the band edges", "method": {"name": "r²SCAN with spin–orbit coupling", "program": "dft", "known_error": "In our tests on 11 semiconductors with no atom heavier than tellurium, r²SCAN's split-off energies were typically 5% under the measured ones (in Carrier and Wei, arXiv:cond-mat/0403409), while its gaps are usually too narrow, and its spin splittings have had only one test against measurement (Sakano et al., arXiv:1205.3005)."}, "notes": ["The bands, and so the gap, were made self-consistent with spin–orbit coupling, with no atom moved.", "The crystal has an inversion, which with time reversal keeps every level twofold, so no band's spins are split.", "Coordinates of k are in the reciprocal axes of the conventional cell.", "The remaining notes are on the crystal's structure and ground state.", "r²SCAN+rVV10 puts Cu's and Ag's filled d levels too high, so such a compound's gap is typically 0.6 to 1.1 eV too narrow, and can close."], "values": {"r²SCAN_gap_without_the_coupling_eV": 1.44, "r²SCAN_gap_with_the_coupling_eV": 1.43, "valence_top_at": "zone-boundary point k = (0.5, 0, −0.5)", "conduction_bottom_at": "Γ", "valence_spin_splitting_meV": 0, "valence_spin_splitting_coefficient_α_eV_Å": 0, "conduction_spin_splitting_meV": 0, "conduction_spin_splitting_coefficient_α_eV_Å": 0}, "structure": {"cell": {"a": 6.923, "b": 10.786, "c": 11.703, "alpha": 104.56, "beta": 92.56, "gamma": 98.91}, "sites": [["Cu", "2i", 0.1921, 0.0377, 0.0226], ["C", "2i", 0.0647, 0.7207, 0.5934], ["C", "2i", 0.1017, 0.8076, 0.7857], ["C", "2i", 0.1061, 0.4139, 0.282], ["C", "2i", 0.2332, 0.0231, 0.2762], ["C", "2i", 0.2577, 0.566, 0.0295], ["C", "2i", 0.2663, 0.0812, 0.4988], ["C", "2i", 0.4003, 0.2132, 0.3614], ["C", "2i", 0.4437, 0.771, 0.1681], ["C", "2i", 0.4749, 0.27, 0.0119], ["N", "2i", 0.0167, 0.6998, 0.6993], ["N", "2i", 0.1727, 0.8345, 0.607], ["N", "2i", 0.1936, 0.8876, 0.7264], ["N", "2i", 0.2913, 0.0804, 0.1925], ["N", "2i", 0.3007, 0.1054, 0.3844], ["N", "2i", 0.3666, 0.1588, 0.9523], ["N", "2i", 0.3961, 0.2008, 0.2467], ["N", "2i", 0.4054, 0.6826, 0.0602], ["N", "2i", 0.4178, 0.1326, 0.8382], ["H", "2i", 0.0112, 0.6529, 0.509], ["H", "2i", 0.0156, 0.4726, 0.2472], ["H", "2i", 0.1124, 0.0815, 0.5142], ["H", "2i", 0.1835, 0.4702, 0.3666], ["H", "2i", 0.1138, 0.5937, 1.0425], ["H", "2i", 0.2862, 0.504, 0.0868], ["H", "2i", 0.2144, 0.382, 0.2218], ["H", "2i", 0.2809, 0.9784, 0.7624], ["H", "2i", 0.265, 0.5161, -0.0632], ["H", "2i", 0.3034, -0.0126, 0.501], ["H", "2i", 0.3551, 0.1591, 0.5668], ["H", "2i", 0.4697, 0.298, 0.4297], ["H", "2i", 0.4751, 0.3139, 0.1059], ["S", "2i", 0.0829, 0.8311, 0.9338], ["S", "2i", 0.0923, 0.8701, 0.2524], ["S", "2i", 0.3119, 0.7621, 0.2896], ["I", "2i", 0.3538, 0.434, 0.6839]], "relaxed_in": "r²SCAN+rVV10", "starting_structure": "a measured one from the Crystallography Open Database"}, "ground_state": {"method": "r²SCAN+rVV10", "program": "dft", "energy_above_hull_meV_per_atom": 229, "magnetic_order": "none"}, "notes_on_the_results": {"notes": ["Without the coupling, the valence edge at the zone-boundary point k = (0.5, 0, −0.5) has three levels within 280 meV. With it, the second pair of levels there lies 174 meV lower than the first, and the third 291 meV lower. The closest fit to one threefold level has a split-off energy of 72 meV. That doesn't count as a value, since unrelated levels can fit an energy so far under their spread by chance.", "Without the coupling, the conduction edge isn't a threefold level that lies clear of the other bands, so it gets no split-off energy.", "The remaining notes are on the crystal's structure and ground state.", "Its volume ends 6% smaller than in the measured structure from which it began. The calculation leaves out thermal and zero-point expansion."]}, "run_times": {"this_property": ["r²SCAN single point, 2 runs (72 atoms): 11 s (12 k-points) and 28 s (60 k-points) on 16 vCPUs (AMD EPYC).", "r²SCAN single point with band energies, 2 runs (72 atoms, 12 k-points): 13 s (bands at 29 k-points) and 54 s (bands at 83 k-points) on 16 vCPUs.", "r²SCAN+SOC single point with band energies (72 atoms, 12 k-points, with a search for the band edges over many further k-points): 45 s on 16 vCPUs (AMD EPYC).", "Together these used 40 vCPU-minutes."]}}